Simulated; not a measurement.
{"formula": "SrVOF5", "space_group": "Pbcm", "property": "spin–orbit splittings at the band edges", "method": {"name": "r²SCAN with spin–orbit coupling", "program": "dft", "known_error": "In our tests on 11 semiconductors with no atom heavier than tellurium, r²SCAN's split-off energies were typically 5% under the measured ones (in Carrier and Wei, arXiv:cond-mat/0403409), while its gaps are usually too narrow, and its spin splittings have had only one test against measurement (Sakano et al., arXiv:1205.3005)."}, "notes": ["The bands, and so the gap, were made self-consistent with spin–orbit coupling, with no atom moved.", "The crystal has an inversion, which with time reversal keeps every level twofold, so no band's spins are split.", "Coordinates of k are in the reciprocal axes of the conventional cell.", "The remaining notes are on the crystal's structure and ground state.", "In our tests on thirteen oxides of pentavalent V, the gap in r²SCAN was from 13% narrower than the measured one to 30% wider, and more often wider."], "structure": {"cell": {"a": 4.754, "b": 9.703, "c": 9.34}, "sites": [["Sr", "4c", 0.0039, 0.25, 0], ["V", "4d", 0.3953, 0.5487, 0.25], ["O", "4d", 0.3532, 0.9441, 0.25], ["F", "4d", 0.0515, 0.6883, 0.25], ["F", "8e", 0.1778, 0.0315, 0.6105], ["F", "8e", 0.5132, 0.6694, 0.1108]], "relaxed_in": "r²SCAN", "starting_structure": "a guess, made by putting other elements into another crystal's structure, and relaxing or resizing it with learned potentials"}, "values": {"r²SCAN_gap_without_the_coupling_eV": 3.37, "r²SCAN_gap_with_the_coupling_eV": 3.37, "valence_top_at": "Γ", "conduction_bottom_at": "zone-boundary point k = (0, 0.5, 0)", "valence_spin_splitting_meV": 0, "valence_spin_splitting_coefficient_α_eV_Å": 0, "conduction_spin_splitting_meV": 0, "conduction_spin_splitting_coefficient_α_eV_Å": 0}, "ground_state": {"method": "r²SCAN", "program": "dft", "energy_above_hull_meV_per_atom": 0, "magnetic_order": "none"}, "notes_on_the_results": {"notes": ["Without the coupling, neither edge is a threefold level that lies clear of the other bands, so no split-off energy is given."]}, "run_times": {"this_property": ["r²SCAN+SOC single point with band energies (32 atoms, 24 k-points, with a search for the band edges over many further k-points): 41 s on 16 vCPUs (AMD EPYC)."]}}